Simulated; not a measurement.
{"formula": "LaHfB4", "space_group": "P6/mmm", "property": "plasma frequency and Fermi velocity", "method": {"name": "r²SCAN", "program": "The DFT code and BoltzTraP2 26.3.1", "known_error": "In our tests on 28 metals, its plasma frequencies missed the measured ones by 13% in the median and were mostly too high, most of all in the magnets Fe and FeSn, at 1.7 and 2.6 times the measured."}, "notes": ["BoltzTraP2 interpolated the bands from 595 irreducible k-points. The sums over the Fermi surface are at 300 K, without spin–orbit coupling. The plasma frequency is Drude's, unscreened. All electrons are taken to have one mean free path λ, which isn't calculated. Correlations that make electrons heavier are left out."], "structure": {"cell": {"a": 3.2, "c": 7.937}, "sites": [["La", "1a", 0, 0, 0], ["Hf", "1b", 0, 0, 0.5], ["B", "4h", "1/3", "2/3", 0.2867]], "relaxed_in": "r²SCAN", "starting_structure": "a calculated one from the Open Quantum Materials Database"}, "values": {"plasma_frequency_eV": 5.0, "rms_fermi_velocity_1e5_m_per_s": 6.07, "resistivity_times_mean_free_path_1e-16_ohm_m2": 13.0, "lowest_plasma_frequency_eV": 3.53, "highest_plasma_frequency_eV": 5.6, "resistivity_times_mean_free_path_along_best_axis_1e-16_ohm_m2": 10.5, "resistivity_times_mean_free_path_along_worst_axis_1e-16_ohm_m2": 24.0}, "ground_state": {"method": "r²SCAN", "program": "dft", "energy_above_hull_meV_per_atom": 91, "magnetic_order": "none"}, "notes_on_the_results": {"notes": ["The plasma frequency is 5.60 eV in the ab plane and 3.53 along c, with a root mean square of 5.00. On their own k-mesh, these sums have 0.30 states per eV and atom at the Fermi level.", "The resistivity times λ is 10.5 × 10⁻¹⁶ Ω m² in the ab plane and 24.0 along c, with a harmonic mean of 13.0."]}, "run_times": {"this_property": ["r²SCAN single point with band energies, 4 runs (6 atoms, 720 k-points): from 13 s (bands at 108 k-points) to 17 s (bands at 320 k-points) on 4 vCPUs (Intel Xeon), summing to 61 s.", "r²SCAN single point with band energies (6 atoms, 720 k-points, bands at 595 k-points): 4 s on 16 vCPUs (AMD EPYC).", "BoltzTraP2, band interpolation and Boltzmann transport, 3 runs (6 atoms): from 10 s (4 bands, 108 irreducible k-points) to 12 s (5 bands, 595 irreducible k-points) on 4 vCPUs (AMD EPYC), summing to 33 s.", "Together these used 7.3 vCPU-minutes."]}}